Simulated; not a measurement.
{"what": "the Si 2p XPS line, atom by atom", "series": ["the Si 2p line in this stack, by the atom's bonds and depth, with typical atoms of the commonest and the most unlike bondings", "the Si 2p line of a film, from that of the Si beside it, by the film", "the Si 2p line of Si in each bonding at an interface, from that of the Si there, by the stack"], "stack": "SiO₂ on Si(110) (model 2)", "model": "The clean cell has 230 atoms and is 10.9 × 11.5 Å in the plane. It repeats 20 Å of Si and 10 Å of amorphous SiO₂, with no vacuum. In the plane the Si has r²SCAN's lattice constant (a = 5.444 Å). The film is one small, fully bonded network of about 2.4 g/cm³, which stands in for the glass. The channel's atoms with one, two and three bonds to O number 5, 1 and 6 at interface 1, and 3, 2 and 6 at interface 2. The cell is one of 48 networks that were annealed by switching bonds under a model of springs, with four H atoms on chosen sorts of site. The learned potential PET-MAD relaxed the lowest, and r²SCAN chose among eight for a low energy, a clean gap, a small field in the channel and a usual density. The cell was aged until 47 anneals and pushes with PET-MAD proposed nothing that r²SCAN put 0.01 eV lower. r²SCAN then relaxed its atoms and its period. A real interface has many local structures, and this is only one.", "method": "XPS binding energies by ΔSCF in VASP 6.6.1, with plane waves to 420 eV and PAW potentials, in the screened hybrid HSE06, the meta-GGA r²SCAN and the GGA PBEsol, each self-consistent. A binding energy is the total energy with one core electron taken from one atom, less the ground state's, with the atoms held. The valence electrons relax about the hole. The hole is spherical and has no spin, and the other core electrons are frozen, so there are no multiplets, spin–orbit splittings, satellites or widths. The structures were relaxed beforehand in our DFT code's HSE06. The runs have the one k-point (¼, ¼, ¼). The electron leaves the cell, and the hole's periodic images are removed by this study's own solution of Komsa and Pasquarello's model, with the layers' calculated optical permittivities. That leaves a lone hole at its nearest interface, with the thick layer on each side going on for ever, and with any layer of under 8.5 Å between them as it is. No layer has free carriers. The PAW files are H, O and Si_GW. VASP's warning from BRMIX comes once, as a charged cell's run starts from neutral atoms' densities, and is harmless there. Where mixing didn't settle, a run went on by direct minimisation, and any error from FEXCP is that first try's.", "known_errors": "Against measurements, this study's HSE06 values (r²SCAN's at metals) were off on average by 0.32 eV (28.4%) in 55 shifts of atoms at interfaces or defects (with the right sign in 50 of the 51 of 0.3 eV or more), 0.33 eV (12.1%) in 16 shifts between layers (with the right sign in 16 of the 16 of 0.3 eV or more) and 0.42 eV (42% of a typical shift of 1 eV) in 38 lines counted from another element's or from a metal's Fermi level. Our marks are 25% with nine right signs in ten for each of the first two groups, and 0.5 eV for the third. By those, the first misses. Without GeO₂'s values, whose miss led us to change Ge's PAW file, the first group was 0.29 eV (26.6%) off, and the first misses. 49 more measured values have no calculated one. A measured peak's assignment to a bonding is itself often inferred, and some were measured on another shell, as Ga's and Ge's 3d. Of the shifts in the first two groups, Si's 36 were 0.20 eV (10.8%) off. As a test of the frozen core, HSE06's shifts between gas molecules were set against all-electron ΔSCF in PySCF: Si 2p was, on average over 5 shifts, 0.26 eV (12%) too large. In r²SCAN, a cell of twice the area moved six shifts in three clean stacks by up to 0.04 eV (4% of a shift of 1 eV), and a 4 × 4 mesh of k-points by up to 0.01. A shift between two layers includes this model's interface dipole. Its error can only be judged from the band offsets, which have the functional's own error too. In our DFT code's HSE06 its barrier for holes from Si into amorphous SiO₂, as a mean over its interfaces, is 0.81 eV (18%) under the median of 4 laboratories' measurements.", "conventions": "A shift is positive where the binding energy is higher, and counts from a layer's mean line in the clean stack: Si 2p from that of the Si. A mean line is that of the layer's regular inner atoms, with their mean initial state and the mean screening of up to three of them. A shift's initial-state part is that of the core's Kohn–Sham level in the ground state, and its final-state part is the rest, which comes from how the hole is screened. Each binding energy is calculated as a difference from the same line in a gas, and put on an absolute scale by the measured Si 2p at 107.3 eV in SiH₄ (as given in Ozaki, arXiv:1607.05544, 2016). A shift uses no measured value. The valence edge of Si is its bulk's, at the layer's middle in the clean stack, in each functional's own bands, and a crystal's includes spin–orbit coupling. Its distance from this cell's last filled level is our DFT code's, with r²SCAN's for PBEsol. A measurement from the Fermi level is higher by that level's height over the edge. An IAO charge is an atom's charge in our DFT code's intrinsic atomic orbitals, in HSE06, without the hole. Atoms keep their numbers in the clean stack. A depth counts from the plane that divides two layers, which an interface's own atoms can lie on either side of. Both interfaces are Si(110) under SiO₂.", "mean_lines": [{"line": "Si 2p", "layer": "Si", "inner_atoms": 91, "of_which_a_hole_counts_in_the_mean": 1, "shift_eV": "the zero", "Si 2p binding energy from the valence edge of Si, eV": {"HSE06": 99.14, "r²SCAN": 99.27, "PBEsol": 99.6}, "standard_deviation_of_their_initial_state_shifts_in_PBEsol_eV": 0.09, "slope_of_the_layer's_initial_state_shifts_along_z_in_PBEsol_eV_per_nm": -0.06, "part of the line that is screening by the other layers, in the continuum model, eV": 0.02}, {"line": "Si 2p", "layer": "amorphous SiO₂", "inner_atoms": 13, "of_which_a_hole_counts_in_the_mean": 3, "shift_eV": {"HSE06": 3.99, "r²SCAN": 4.12, "PBEsol": 3.74}, "Si 2p binding energy from the valence edge of Si, eV": {"HSE06": 103.14, "r²SCAN": 103.4, "PBEsol": 103.33}, "standard_deviation_of_their_initial_state_shifts_in_PBEsol_eV": 0.16, "slope_of_the_layer's_initial_state_shifts_along_z_in_PBEsol_eV_per_nm": 0.03, "part of the line that is screening by the other layers, in the continuum model, eV": -0.27}], "atoms_with_a_hole": [{"atom": "Si100", "place": "3.1 Å into the Si from interface 1", "bonds_angstrom": {"O172": 1.665, "Si99": 2.337, "Si91": 2.347, "Si104": 2.433}, "iao_charge": 0.57, "Si 2p shift, eV": {"HSE06": 1.0, "r²SCAN": 1.01, "PBEsol": 0.9}, "parts_of_PBEsol's_shift_eV": {"initial_state": 0.65, "final_state": 0.25}}, {"atom": "Si130", "place": "1.5 Å into the Si from interface 1", "bonds_angstrom": {"O214": 1.643, "O172": 1.644, "Si132": 2.339, "Si101": 2.343}, "iao_charge": 1.06, "Si 2p shift, eV": {"HSE06": 1.7, "r²SCAN": 1.74, "PBEsol": 1.55}, "parts_of_PBEsol's_shift_eV": {"initial_state": 0.86, "final_state": 0.69}}, {"atom": "Si141", "place": "1.0 Å into the Si from interface 1", "bonds_angstrom": {"Si111": 2.35, "Si99": 2.367, "Si11": 2.437, "Si146": 2.442}, "iao_charge": -0.14, "Si 2p shift, eV": {"HSE06": 0.14, "r²SCAN": 0.13, "PBEsol": 0.12}, "parts_of_PBEsol's_shift_eV": {"initial_state": 0.02, "final_state": 0.1}}, {"atom": "Si113", "place": "1.1 Å into the amorphous SiO₂ from interface 1", "bonds_angstrom": {"O229": 1.615, "O210": 1.621, "O170": 1.647, "Si132": 2.352}, "iao_charge": 1.47, "Si 2p shift, eV": {"HSE06": 2.57, "r²SCAN": 2.64, "PBEsol": 2.35}, "parts_of_PBEsol's_shift_eV": {"initial_state": 1.16, "final_state": 1.19}}, {"atom": "Si123", "place": "3.5 Å into the amorphous SiO₂ from interface 1", "bonds_angstrom": {"H124": 1.453, "O189": 1.623, "O199": 1.625, "O180": 1.644}, "iao_charge": 1.56, "Si 2p shift, eV": {"HSE06": 3.26, "r²SCAN": 3.37, "PBEsol": 3.03}, "parts_of_PBEsol's_shift_eV": {"initial_state": 0.94, "final_state": 2.09}}, {"atom": "Si110", "place": "4.6 Å into the amorphous SiO₂ from interface 1", "bonds_angstrom": {"O166": 1.596, "O203": 1.602, "O202": 1.619, "O195": 1.634}, "iao_charge": 1.84, "Si 2p shift, eV": {"HSE06": 3.8, "r²SCAN": 3.93, "PBEsol": 3.57}, "parts_of_PBEsol's_shift_eV": {"initial_state": 1.23, "final_state": 2.34}}, {"atom": "Si137", "place": "4.6 Å into the amorphous SiO₂ from interface 2", "bonds_angstrom": {"O166": 1.605, "O179": 1.608, "O204": 1.613, "O187": 1.621}, "iao_charge": 1.85, "Si 2p shift, eV": {"HSE06": 3.98, "r²SCAN": 4.11, "PBEsol": 3.72}, "parts_of_PBEsol's_shift_eV": {"initial_state": 1.4, "final_state": 2.32}}, {"atom": "Si1", "place": "4.4 Å into the amorphous SiO₂ from interface 2", "bonds_angstrom": {"O174": 1.607, "O182": 1.624, "O175": 1.63, "O209": 1.631}, "iao_charge": 1.84, "Si 2p shift, eV": {"HSE06": 4.17, "r²SCAN": 4.29, "PBEsol": 3.9}, "parts_of_PBEsol's_shift_eV": {"initial_state": 1.6, "final_state": 2.3}}, {"atom": "Si3", "place": "0.4 Å into the amorphous SiO₂ from interface 2", "bonds_angstrom": {"O168": 1.607, "O171": 1.615, "O213": 1.629, "O225": 1.629}, "iao_charge": 1.82, "Si 2p shift, eV": {"HSE06": 3.63, "r²SCAN": 3.75, "PBEsol": 3.34}, "parts_of_PBEsol's_shift_eV": {"initial_state": 1.59, "final_state": 1.75}}, {"atom": "Si152", "place": "0.5 Å into the Si from interface 2", "bonds_angstrom": {"O230": 1.607, "O173": 1.609, "O188": 1.624, "Si8": 2.286}, "iao_charge": 1.46, "Si 2p shift, eV": {"HSE06": 2.08, "r²SCAN": 2.17, "PBEsol": 1.9}, "parts_of_PBEsol's_shift_eV": {"initial_state": 0.74, "final_state": 1.16}}, {"atom": "Si2", "place": "2.0 Å into the Si from interface 2", "bonds_angstrom": {"O220": 1.639, "Si6": 2.313, "Si157": 2.333, "Si15": 2.335}, "iao_charge": 0.49, "Si 2p shift, eV": {"HSE06": 0.65, "r²SCAN": 0.68, "PBEsol": 0.58}, "parts_of_PBEsol's_shift_eV": {"initial_state": 0.2, "final_state": 0.38}}, {"atom": "Si9", "place": "2.1 Å into the Si from interface 2", "bonds_angstrom": {"H122": 1.491, "Si17": 2.279, "Si7": 2.317, "Si8": 2.337}, "iao_charge": 0.11, "Si 2p shift, eV": {"HSE06": -0.06, "r²SCAN": -0.02, "PBEsol": -0.08}, "parts_of_PBEsol's_shift_eV": {"initial_state": -0.34, "final_state": 0.26}}, {"atom": "Si60", "place": "9.5 Å into the Si from interface 2", "bonds_angstrom": {"Si48": 2.348, "Si68": 2.354, "Si59": 2.359, "Si58": 2.361}, "iao_charge": 0.0, "Si 2p shift, eV": {"HSE06": 0.01, "r²SCAN": 0.01, "PBEsol": 0.01}, "parts_of_PBEsol's_shift_eV": {"initial_state": 0.01, "final_state": 0.0}}], "agreement_of_the_functionals_on_those_shifts": {"margin": 0.1, "all methods": {"on_each_atom's_sign": {"agree": 11, "disagree": 0, "too_close_to_tell": 2}, "on_each_pair's_order": {"agree": 77, "disagree": 0, "too_close_to_tell": 1}}, "r²SCAN against HSE06": {"on_each_atom's_sign": {"agree": 11, "disagree": 0, "too_close_to_tell": 2}, "on_each_pair's_order": {"agree": 77, "disagree": 0, "too_close_to_tell": 1}, "mean_difference": 0.0677, "mean_absolute_difference_as_percent_of_the_mean_size": 3.3, "mean_absolute_difference_in_changes_between_atoms_as_percent_of_their_mean_size": 3.2}, "PBEsol against HSE06": {"on_each_atom's_sign": {"agree": 11, "disagree": 0, "too_close_to_tell": 2}, "on_each_pair's_order": {"agree": 77, "disagree": 0, "too_close_to_tell": 1}, "mean_difference": -0.157, "mean_absolute_difference_as_percent_of_the_mean_size": 7.5, "mean_absolute_difference_in_changes_between_atoms_as_percent_of_their_mean_size": 6.4}}, "PBEsol's initial-state shifts of all the Si atoms, with no hole": [{"layer": "Si", "bonded_to": "three Si and one H", "atoms": 2, "mean_eV": -0.28, "range_eV": [-0.34, -0.23]}, {"layer": "Si", "bonded_to": "three O and one Si", "atoms": 12, "mean_eV": 1.12, "range_eV": [0.73, 1.4]}, {"layer": "Si", "bonded_to": "two O and two Si", "atoms": 3, "mean_eV": 0.85, "range_eV": [0.81, 0.87]}, {"layer": "Si", "bonded_to": "three Si and one O", "atoms": 8, "mean_eV": 0.47, "range_eV": [0.2, 0.77]}, {"layer": "Si", "bonded_to": "four Si", "atoms": 104, "mean_eV": -0.01, "range_eV": [-0.61, 0.31]}, {"layer": "amorphous SiO₂", "bonded_to": "three O and one H", "atoms": 1, "mean_eV": 0.94}, {"layer": "amorphous SiO₂", "bonded_to": "four O", "atoms": 23, "mean_eV": 1.39, "range_eV": [0.92, 1.69]}], "median minutes for one hole on 32 CPUs, with each functional starting from the last one's orbitals": {"PBEsol": 3.1, "r²SCAN": 3.9, "HSE06": 12.9}, "run_times": ["single points of the ground state in VASP, in PBEsol, then r²SCAN, then HSE06 (230 atoms): 2,324 s on 32 vCPUs (AMD EPYC).", "single points with a core hole in VASP, in PBEsol, then r²SCAN, then HSE06, 13 runs (230 atoms): 974 to 2,529 s each on 32 vCPUs (AMD EPYC, Intel Xeon)."]}